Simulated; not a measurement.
{"formula": "Y2IrAgC", "space_group": "P4/mmm", "property": "Bader charges", "method": {"name": "r²SCAN, with Bader's analysis of the density", "program": "our DFT code", "known_error": "In our tests on over 100 crystals, our DFT code's and VASP's mean charges of an element differed by 0.01 e in the median, and by about 0.3 e at most, in perchlorates, where our DFT code's match a calculation with all the electrons."}, "notes": ["A Bader charge is not an oxidation state: in a salt it's usually smaller, and in an alloy it also counts how the atoms share the space.", "Our own script averages the atoms' charges, and gives any maximum of the density on a bond between two like atoms of a non-metal or metalloid to those atoms.", "Electrons between the atoms, as in an electride, count as an atom's unless the density has a maximum there.", "The values leave out spin–orbit coupling."], "values": {"mean_charges_e": {"Y": 1.76, "Ir": -0.88, "Ag": -1.2, "C": -1.45}, "mean_basin_volumes_Å3": {"Y": 15.4, "Ir": 25.8, "Ag": 28.4, "C": 11.9}}, "structure": {"cell": {"a": 5.016, "c": 3.849}, "sites": [["Y", "2e", 0, 0.5, 0.5], ["Ir", "1a", 0, 0, 0], ["Ag", "1c", 0.5, 0.5, 0], ["C", "1b", 0, 0, 0.5]], "relaxed_in": "r²SCAN", "starting_structure": "a calculated one from the Open Quantum Materials Database"}, "ground_state": {"method": "r²SCAN", "program": "our DFT code", "energy_above_hull_meV_per_atom": 0, "magnetic_order": "none"}, "run_times": {"this_property": ["Our DFT code, r²SCAN single point with Bader charges (5 atoms, 882 k-points): 12 s on 4 vCPUs (AMD EPYC)."]}}